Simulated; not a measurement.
{"formula": "Sr3Mg3Ag2", "space_group": "Pnma", "property": "orbital make-up of the electronic states", "method": {"name": "r²SCAN, with Löwdin's projections of the states", "program": "our DFT code", "known_error": "In our tests on 61 crystals, our DFT code and VASP agreed within 0.05 eV on a centre and 1 point on a share nine times in ten, but another choice of orbitals often changes a share by 10 to 60% of itself, and typically moves a centre by 0.1 eV, or by 0.3 for an early metal's d and 0.7 for a metal's p."}, "notes": ["Our DFT code projects the states on free atoms' orbitals, made orthogonal by Löwdin's method, and our own script averages over energy, so counts and shares are approximate.", "A shell's centre is the mean energy of the middle 80% of its filled states, over all its element's atoms, and its marks are the means around their 10% and 90% points. Its count includes its share of the bonds, so a formally empty shell has one too.", "Energies are from the Fermi level, and states are counted down to −12 eV. A shell may have gaps between its marks, so its centre is a mean and needn't be a level. Weight in a distant band can pull a mark far out, and the centre too.", "Densities of states are of both spins, and are converged to about 5%, except beside narrow peaks and in dips. Those at the Fermi level are averaged over about 0.1 eV, so beside a steep edge they take in its tail.", "The empty d shell of Sr is projected on for the shares, and not for the counts.", "The d shell of Sr is wide enough to take in part of the neighbours' states, so its weight at the Fermi level can be too high."], "caution": "Some of these results are doubtful; see the notes after them.", "values": {"filled_shells": {"Ag 4d": {"electrons_per_atom": 9.9, "centre_eV": -5.07, "lower_mark_eV": -5.2, "upper_mark_eV": -4.9}}, "states_at_the_fermi_level_per_eV_per_atom": 0.68, "mean_states_per_eV_per_atom_in_ranges_from_the_fermi_level": {"−1.5 to 0 eV": 0.48, "−0.3 to 0 eV": 0.61, "0 to 0.3 eV": 0.66, "0 to 1.5 eV": 0.76}, "shares_at_the_fermi_level_percent": {"Sr 4d": 51, "Ag 4d": 1, "the rest": 48}, "states_at_the_fermi_level_per_eV_per_atom_of_its_element": {"Sr 4d": 0.93, "Ag 4d": 0.031}}, "structure": {"cell": {"a": 8.805, "b": 17.533, "c": 6.377}, "sites": [["Sr", "4c", 0.1736, 0.25, 0.1291], ["Sr", "8d", 0.0354, 0.1088, 0.6096], ["Mg", "4c", 0.3305, 0.25, 0.6126], ["Mg", "8d", 0.1715, 0.0339, 0.102], ["Ag", "8d", 0.1186, 0.6081, 0.8845]], "relaxed_in": "r²SCAN", "starting_structure": "a calculated one from the Alexandria database"}, "ground_state": {"method": "r²SCAN", "program": "our DFT code", "energy_above_hull_meV_per_atom": 42, "magnetic_order": "none"}, "notes_on_the_results": {"notes": ["Within 1.5 eV of the Fermi level the density of states, per eV and atom and averaged over about 0.1 eV, is highest (0.85) at +0.90 eV. Within 1.5 eV of the Fermi level it is lowest (0.36) at −1.40 eV.", "The rest of the states lies in shells that aren't named, such as most elements' outer s, or in no orbital, as between the atoms. At the Fermi level it is so large that the named shells are a poor description. Most metals' empty p shells aren't projected on, so their neighbours' counts and shares take in part of that weight."]}, "run_times": {"this_property": ["Our DFT code, r²SCAN single point with density of states, 2 runs (32 atoms, 72 k-points, 352-point k-mesh for the density of states): 2.1 to 2.4 min each on 16 vCPUs (AMD EPYC).", "Of these, the runs added for the analysis of the shells (methods run: r²SCAN) used 38 vCPU-minutes.", "Of these, the runs added for the analysis of the Fermi level (methods run: r²SCAN) used 34 vCPU-minutes.", "A calculation may also rest on runs that weren't added for it."]}}